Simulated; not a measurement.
{"formula": "V3Ga", "space_group": "Pm-3n", "property": "formation and cohesive energy", "units": {"formation energy": "eV per atom", "cohesive energy": "eV per atom"}, "notes": ["These energies are for 0 K, without zero-point motion, and without spin–orbit coupling unless their method names it.", "The starting structure is a calculated one from the Materials Project, with 8 atoms in the primitive cell.", "Each ground state has the lowest of a few collinear magnetic orders, which needn't be the real crystal's.", "A method without structure_from relaxed the crystal itself. Its time sums all of its runs on this crystal, with any search of magnetic orders. A method with structure_from starts from that ground state, whose runs its time leaves out, and so does one with relaxed_again_from, which then relaxes the crystal by its own method. Runs on elements and free atoms, which many crystals share, are mostly left out too. Machines differ, so like runs' times can differ severalfold. K-points are counted before symmetry."], "calculated": {"the local density approximation": [{"method": "LDA", "program": "our DFT code", "notes": ["Its PAW files were made for PBE, and in tests two programs' LDA formation energies typically differed by 0.01 eV per atom, and by 0.02 in oxides."], "values": {"formation energy": -0.21}, "magnetic_order": "none", "vCPU_hours": 0.12, "longest_run": "Our DFT code, LDA single point (16 atoms, 250 k-points, spin-polarised, light settings): 15 s on 4 vCPUs (AMD EPYC)"}], "GGAs": [{"method": "AM05", "program": "VASP 6.6.1", "values": {"formation energy": -0.213}, "magnetic_order": "none"}, {"method": "BLYP", "program": "our DFT code", "values": {"formation energy": -0.098}, "magnetic_order": "ferromagnetic, undecided", "vCPU_hours": 0.14, "longest_run": "Our DFT code, BLYP single point (16 atoms, 250 k-points, spin-polarised, light settings): 21 s on 4 vCPUs (AMD EPYC)"}, {"method": "PBE", "program": "our DFT code", "values": {"formation energy": -0.175}, "magnetic_order": "ferromagnetic, undecided", "vCPU_hours": 0.25, "longest_run": "Our DFT code, PBE single point (8 atoms, 500 k-points, spin-polarised, light settings): 34 s on 4 vCPUs (AMD EPYC)"}, {"method": "PBEsol", "program": "our DFT code", "values": {"formation energy": -0.203}, "magnetic_order": "ferromagnetic, undecided", "vCPU_hours": 0.16, "longest_run": "Our DFT code, PBEsol single point (16 atoms, 250 k-points, spin-polarised, light settings): 21 s on 4 vCPUs (AMD EPYC)"}, {"method": "revPBE", "program": "our DFT code", "values": {"formation energy": -0.168}, "magnetic_order": "ferromagnetic, undecided", "vCPU_hours": 0.22, "longest_run": "Our DFT code, revPBE single point (8 atoms, 250 k-points, spin-polarised, light settings): 25 s on 4 vCPUs (AMD EPYC)"}, {"method": "RPBE", "program": "our DFT code", "values": {"formation energy": -0.165}, "magnetic_order": "ferromagnetic, undecided", "vCPU_hours": 0.19, "longest_run": "Our DFT code, RPBE single point (16 atoms, 250 k-points, spin-polarised, light settings): 38 s on 4 vCPUs (AMD EPYC)"}], "GGAs with dispersion forces": [{"method": "BEEF-vdW", "program": "VASP 6.6.1", "values": {"formation energy": -0.156}, "magnetic_order": "ferromagnetic, undecided"}, {"method": "optB86b-vdW", "program": "VASP 6.6.1", "values": {"formation energy": -0.18}, "magnetic_order": "none"}, {"method": "optB88-vdW", "program": "VASP 6.6.1", "values": {"formation energy": -0.154}, "magnetic_order": "none"}, {"method": "PBE+D3", "program": "our DFT code", "values": {"formation energy": -0.194}, "magnetic_order": "ferromagnetic, undecided", "vCPU_hours": 0.15, "longest_run": "Our DFT code, PBE+D3 single point (16 atoms, 250 k-points, spin-polarised, light settings): 17 s on 4 vCPUs (AMD EPYC)"}, {"method": "rev-vdW-DF2", "program": "VASP 6.6.1", "values": {"formation energy": -0.172}, "magnetic_order": "none"}, {"method": "revPBE+D3", "program": "our DFT code", "values": {"formation energy": -0.202}, "magnetic_order": "ferromagnetic, undecided", "vCPU_hours": 0.17, "longest_run": "Our DFT code, revPBE+D3 single point (8 atoms, 500 k-points, spin-polarised, light settings): 21 s on 4 vCPUs (AMD EPYC)"}, {"method": "rVV10", "program": "VASP 6.6.1", "values": {"formation energy": -0.134}, "magnetic_order": "none"}, {"method": "vdW-DF-cx", "program": "VASP 6.6.1", "values": {"formation energy": -0.195}, "magnetic_order": "none"}, {"method": "vdW-DF2", "program": "VASP 6.6.1", "values": {"formation energy": -0.048}, "magnetic_order": "none"}, {"method": "vdW-DF3-opt2", "program": "VASP 6.6.1", "values": {"formation energy": -0.174}, "magnetic_order": "none"}], "meta-GGAs": [{"method": "LAK", "program": "VASP 6.6.1", "values": {"formation energy": -0.242}, "magnetic_order": "antiferromagnetic", "notes_on_the_results": {"notes": ["Its formation energy is from bcc V (space group Im-3m, antiferromagnetic in LAK, unlike the real metal) and α-Ga (space group Cmce)."]}}, {"method": "MS2", "program": "VASP 6.6.1", "notes": ["In our tests on magnetic metals, MS2's runs in VASP on one structure settled in states up to 0.17 eV per atom apart."], "values": {"formation energy": -0.238}, "magnetic_order": "antiferromagnetic"}, {"method": "r²SCAN", "program": "our DFT code", "values": {"formation energy": -0.248, "cohesive energy": 4.46}, "magnetic_order": "antiferromagnetic", "vCPU_hours": 2.7, "longest_run": "Our DFT code, r²SCAN relaxation (16 atoms, 180 k-points, spin-polarised, 6 steps): 3.6 min on 16 vCPUs (AMD EPYC)"}, {"method": "r²SCAN", "program": "VASP 6.6.1", "values": {"formation energy": -0.251, "cohesive energy": 4.45}, "magnetic_order": "antiferromagnetic"}, {"method": "r²SCAN+D3", "program": "our DFT code", "values": {"formation energy": -0.247}, "magnetic_order": "antiferromagnetic", "vCPU_hours": 1.0, "longest_run": "Our DFT code, r²SCAN+D3 single point (8 atoms, 500 k-points, spin-polarised, light settings): 1.9 min on 4 vCPUs (AMD EPYC)"}, {"method": "r²SCAN+D4", "program": "our DFT code", "values": {"formation energy": -0.254}, "magnetic_order": "antiferromagnetic", "vCPU_hours": 1.6, "longest_run": "Our DFT code, r²SCAN+D4 single point (8 atoms, 500 k-points, spin-polarised, light settings): 3.6 min on 4 vCPUs (AMD EPYC)"}, {"method": "r²SCAN+rVV10", "program": "our DFT code", "values": {"formation energy": -0.251, "cohesive energy": 4.71}, "magnetic_order": "antiferromagnetic", "vCPU_hours": 1.2, "longest_run": "Our DFT code, r²SCAN+rVV10 single point (8 atoms, 500 k-points, spin-polarised, light settings): 58 s on 16 vCPUs (AMD EPYC)"}, {"method": "SCAN", "program": "VASP 6.6.1", "values": {"formation energy": -0.267}, "magnetic_order": "antiferromagnetic", "notes_on_the_results": {"notes": ["Its formation energy is from bcc V (space group Im-3m, ferromagnetic in SCAN, unlike the real metal) and α-Ga (space group Cmce)."]}}], "hybrid functionals": [{"method": "HSE06", "program": "our DFT code", "values": {"formation energy": -0.464}, "magnetic_order": "antiferromagnetic", "vCPU_hours": 7.7, "longest_run": "Our DFT code, HSE06 relaxation (8 atoms, 108 k-points, spin-polarised, 5 steps): 7.2 min on 16 vCPUs (AMD EPYC)", "notes_on_the_results": {"notes": ["Its formation energy is from bcc V (space group Im-3m, ferromagnetic in the lowest state that our search found in HSE06, unlike the real metal; the moments lower it by about 35 meV per atom) and α-Ga (space group Cmce)."]}}, {"method": "HSE06+D3", "program": "our DFT code", "values": {"formation energy": -0.427}, "magnetic_order": "antiferromagnetic", "vCPU_hours": 5.1, "longest_run": "Our DFT code, HSE06+D3 relaxation (8 atoms, 108 k-points, spin-polarised, 5 steps): 6.1 min on 16 vCPUs (AMD EPYC)", "notes_on_the_results": {"notes": ["Its formation energy is from bcc V (space group Im-3m, ferromagnetic in the lowest state that our search found in HSE06+D3, unlike the real metal; the moments lower it by about 35 meV per atom) and α-Ga (space group Cmce)."]}}, {"method": "HSEsol", "program": "our DFT code", "values": {"formation energy": -0.415}, "magnetic_order": "antiferromagnetic", "vCPU_hours": 8.8, "longest_run": "Our DFT code, HSEsol single point (8 atoms, 108 k-points, spin-polarised): 8.6 min on 16 vCPUs (Intel Xeon)", "notes_on_the_results": {"notes": ["Its formation energy is from bcc V (space group Im-3m, ferromagnetic in the lowest state that our search found in HSEsol, unlike the real metal) and α-Ga (space group Cmce)."]}}, {"method": "PBE0", "program": "our DFT code", "values": {"formation energy": -0.493}, "magnetic_order": "antiferromagnetic", "vCPU_hours": 9.2, "longest_run": "Our DFT code, PBE0 relaxation (8 atoms, 108 k-points, spin-polarised, 5 steps): 8.2 min on 16 vCPUs (AMD EPYC)", "notes_on_the_results": {"notes": ["Its formation energy is from bcc V (space group Im-3m, ferromagnetic in the lowest state that our search found in PBE0, unlike the real metal) and α-Ga (space group Cmce)."]}}, {"method": "r²SCAN0", "program": "our DFT code", "values": {"formation energy": -0.669}, "magnetic_order": "antiferromagnetic", "vCPU_hours": 7.9, "longest_run": "Our DFT code, r²SCAN0 relaxation (8 atoms, 108 k-points, spin-polarised, 5 steps): 7.4 min on 16 vCPUs (AMD EPYC)", "notes_on_the_results": {"notes": ["Its formation energy is from bcc V (space group Im-3m, ferromagnetic in the lowest state that our search found in r²SCAN0, unlike the real metal) and α-Ga (space group Cmce)."]}}]}, "without_a_value": [{"methods": ["PBE+U in our DFT code"], "why": "Our set-up doesn't run it: PBE+U's Hubbard U and elements' energies were fitted to oxides, and don't hold in an alloy."}, {"methods": ["revTPSS in VASP"], "why": "It gave no result. The electrons settled in another state when the bands were calculated."}]}